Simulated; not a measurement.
{"fragment": "CO2", "formula": "CO2", "face": "IrSi(011)", "about": "Part of a network of reactions for the thermal atomic layer deposition of IrSi on itself. The slab was cut from the crystal at rev-vdW-DF2's lattice (a = 5.556, b = 3.295, c = 6.265 Å), and is 7.4 Å thick, with its lowest 50% of atoms held and Si outermost. In rev-vdW-DF2 it had the lowest surface energy, by only 1 to 3%, of 38 endings of 9 low-index faces that aren't polar, each in its smallest cell, at chemical potentials midway between those of the film's equilibria with its two neighbouring solids. In rev-vdW-DF2's tests of this slab with Cl, CO and an adatom, a finer k-mesh than the energies' moved an energy of adsorption by up to 0.03 eV (1.6%), and more held layers by 0.07 eV (4.1%), where the percentages are of those energies' mean size.", "method": "Plane-wave PAW DFT. rev-vdW-DF2 made the structures and vibrations, from starts that learned potentials proposed, and r²SCAN+rVV10, optB88-vdW and RPBE are single points on those structures. optB88-vdW is close kin to rev-vdW-DF2, so their agreement shows little, and RPBE has no dispersion, so it binds large fragments too weakly. A star marks what is adsorbed. Each fragment is alone in its cell on a clean face, where a film that grows is crowded and rough. Energies are electronic, with no zero-point energy unless they say so. The slab is Ir48Si48, with its lowest 48 atoms held, in a cell of 1.57 nm² by 22.5 Å, with a dipole correction. Its k-mesh is 2×2 shifted for structures and 2×2 shifted for energies, which are extrapolated from a Gaussian smearing of 0.2 eV. Each energy had a search for lower electronic states. rev-vdW-DF2's also tested for a magnet, and the other methods have spin only where it found one. Free molecules and solids were relaxed in rev-vdW-DF2 too, in cells and meshes of their own, and each method has one cutoff for them and the slab. Atoms count as bonded within 1.22 times the sum of their covalent radii plus 0.1 Å, and hollows of different stacking aren't told apart. Wavenumbers are with the slab held still, so by the reduced mass the stretch of a bond to one of its atoms is too low, by up to about half where that atom is much the lighter.", "search": "The learned potential PET-MAD relaxed 112 starts, which were made by docking it at random sites. It then tried 64 changes to the lowest. Another learned potential relaxed 144 more starts. DFT relaxed 4 of the proposed structures.", "known_errors": ["Against 9 binding energies of H, O and small molecules on Ru, Rh and Ir, derived from measurements, the mean absolute error was 0.33 eV (29% of the mean size) in rev-vdW-DF2, 0.49 (43%) in r²SCAN+rVV10, 0.33 (29%) in optB88-vdW and 0.29 (25%) in RPBE. In rev-vdW-DF2, all of them were too strong. RPBE's error is mostly that of NH₃ and two alkanes, which it binds too weakly or not at all. In rev-vdW-DF2, 7 differences between them of over 0.2 eV (0.61 on average) were 25% off, and 100% had the right sign. So rev-vdW-DF2 missed our pass mark (0.2 eV and 25%, with differences under 50% off and 85% right in sign). Trends between faces are barely tested. No measured case had a halogen, a precursor or a large ligand, or was on Mo or a compound.", "A random 75 early fragments were searched again, about three times as hard and from another seed. In rev-vdW-DF2 that found a state over 0.1 eV lower (3% of a mean formation energy) in 6 of them, by at most 0.8 eV. The larger ones among them had had about 50 to 65 starts on PET-MAD, where later ones have 112."], "first_starts_that_became_something_else_on_PET-MAD": {"CO* + O*": 3}, "adsorption_energy_eV": {"reaction": "CO2(g) → CO2*", "rev-vdW-DF2": -0.97, "r²SCAN+rVV10": -1.22, "optB88-vdW": -0.95, "RPBE": -0.3, "range": "0.92 eV, 107% of their mean size (0.27 eV without RPBE)", "signs": "agree"}, "formation_energy_eV": {"reaction": "2 H2O(g) + CH4(g) → CO2* + 4 H2(g)", "rev-vdW-DF2": 1.01, "r²SCAN+rVV10": 1.1, "optB88-vdW": 0.93, "RPBE": 1.72, "range": "0.79 eV, 66% of their mean size (0.17 eV without RPBE)", "signs": "agree"}, "desorption": {"about": "Whole, by detailed balance with an ideal gas, assuming that every collision sticks with no barrier, on 15 sites a nm². It may react sooner. The adsorbate's atoms vibrate harmonically on a rigid slab, with imaginary modes and those under 50 cm⁻¹ raised to that, which understates the entropy of what is loosely bound.", "°C": [200, 300, 400], "rev-vdW-DF2_zero_point_change_on_adsorbing_eV": 0.01, "free_energy_of_adsorption_at_10_Pa_eV": {"rev-vdW-DF2": [0.21, 0.45, 0.69], "r²SCAN+rVV10": [-0.05, 0.2, 0.44], "optB88-vdW": [0.23, 0.48, 0.72]}, "log10_rate_constant_per_s": {"rev-vdW-DF2": [6.3, 8.0, 9.2], "r²SCAN+rVV10": [3.6, 5.8, 7.3], "optB88-vdW": [6.6, 8.2, 9.4], "range": [3.0, 2.4, 2.1]}, "unbound_at_this_structure_or_too_weakly_bound_for_a_rate_in": ["RPBE"]}, "in_rev-vdW-DF2": {"bonded": "O to 1 Si; C to 1 Ir and 1 Si", "bonds_to_the_slab_Å": {"O1–Si(s)": [1.72], "C2–Ir(s)": [2.09], "C2–Si(s)": [2.4]}, "own_bonds_Å": {"O1–C2": 1.37, "C2–O3": 1.2}, "bader_charge_e": -0.99, "bader_charges_e": {"O1": -1.27, "C2": 1.39, "O3": -1.1}, "work_function_eV": {"clean": 4.95, "with_it": 5.41}, "d_band_centre_of_the_bonded_atoms_when_clean_eV": -2.08, "largest_move_of_a_slab_atom_Å": 0.17, "wavenumbers_cm-1": "73 173 194 319 462 573 768 917 1702", "poses_and_their_eV_above_it_on_the_structures_mesh": [["O to 1 Si; C to 1 Ir and 1 Si", 0.0], ["O to 1 Si; C to 1 Ir and 1 Si", 0.05], ["O to 1 Si (×2); C to 1 Ir and 2 Si", 0.16], ["O to 1 Si (×2); C to 1 Ir and 2 Si", 0.35]], "structure_Å": "O1 0.00 0.00 1.69; C2 1.19 0.61 1.36; O3 2.05 0.83 2.17; Si(s) -0.75 -0.12 0.14; Ir(s) 1.23 1.08 -0.68"}, "run_times": ["a search for a fragment's poses with the learned potential PET-MAD (99 atoms): 489 s on 16 vCPUs (AMD EPYC).", "relaxations with a learned potential, and not DFT (99 atoms): 22 s on one shared H100.", "rev-vdW-DF2 relaxation of a slab, 5 runs (96 to 99 atoms): 55 to 127 s each on 16 vCPUs (AMD EPYC, Intel Xeon).", "rev-vdW-DF2 single point on a slab, with a search for lower electronic states, 3 runs (96 to 99 atoms): 24 to 241 s each on 16 vCPUs (AMD EPYC).", "r²SCAN+rVV10 single point on a slab, with a search for lower electronic states, 2 runs (96 to 99 atoms): 126 to 344 s each on 16 vCPUs (AMD EPYC, Intel Xeon).", "optB88-vdW single point on a slab, with a search for lower electronic states, 2 runs (96 to 99 atoms): 24 to 37 s each on 16 vCPUs (AMD EPYC).", "RPBE single point on a slab, with a search for lower electronic states, 2 runs (96 to 99 atoms): 22 to 27 s each on 16 vCPUs (AMD EPYC).", "rev-vdW-DF2 force constants of an adsorbate by finite differences in the DFT code (99 atoms): 278 s on 16 vCPUs (AMD EPYC)."]}